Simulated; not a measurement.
{"formula": "RbSb2", "space_group": "C2/m", "property": "point defect", "of": {"defect": "Rb vacancy"}, "method": {"name": "HSE06 supercell at one k-point, with the atoms held where r²SCAN+rVV10 left them after a search in PBEsol, and corrected for its size", "program": "VASP 6.6.1, with our DFT code for the band gap and the permittivities, and pydefect 0.10.1 for the correction"}, "notes": ["Charges from +3 to −1 were calculated, in a supercell of 48 atoms whose images lie 12.0 Å apart. There, at one mean-value k-point, away from Γ, VASP relaxed eight defect structures with PBEsol, and then, with r²SCAN+rVV10, the best at each charge that the defect held. A relaxation stops, often at its first step in the second functional, once it is predicted to gain under 4 meV more in the first or 8 meV in the second, and that gain is counted. One that runs out of steps may have up to 50 meV left. The size correction (after Kumagai and Oba) uses a static permittivity of 7.3 to 12.7 by axis.", "A shallow level's depth isn't the hybrid's own, since the model takes its mass and permittivity from the study in r²SCAN.", "The remaining notes are on the crystal's structure and ground state.", "Without spin–orbit coupling, a narrow gap in r²SCAN+rVV10 of a compound of Sb, Te, Hg or Tl can be too wide as well as too narrow."], "caution": "Some of these results are doubtful; see the notes after them.", "structure": {"cell": {"a": 13.911, "b": 4.166, "c": 8.592, "beta": 105.25}, "sites": [["Rb", "4i", 0.1637, 0, 0.1993], ["Sb", "4i", 0.0968, 0, 0.6093], ["Sb", "4i", 0.4331, 0, 0.1847]], "relaxed_in": "r²SCAN+rVV10", "starting_structure": "a calculated one from the Materials Project"}, "values": {"host_band_gap_eV": 0.88, "stable_charges": [0, -1], "transition_levels": [{"charges": "0/-1", "above_valence_band_eV": 0.08, "below_conduction_band_eV": 0.8, "kind": "shallow acceptor"}]}, "ground_state": {"method": "r²SCAN+rVV10", "program": "our DFT code", "energy_above_hull_meV_per_atom": 0, "magnetic_order": "none"}, "notes_on_the_results": {"notes": ["VASP then ran HSE06 on two of the defect's structures and on the perfect cell, with the atoms held. Those are the states that were stable in r²SCAN or might become so, and the hybrid hasn't tested any other charge. The valence-band top is the perfect cell's highest level, moved by r²SCAN's step from its k-point to the true top, and the gap of 0.9 eV is HSE06's by our DFT code. These values leave out spin–orbit coupling, which narrows the ground state's gap by 0.05 eV.", "As the Fermi level rises through the gap, the defect's charge goes from 0 to −1. (0/−1) is shallow: no deeper state of its hole was found, and a hydrogen-like model with a calculated band mass of 0.66 free-electron masses binds it by roughly 0.082 eV. No positive state was found to be stable in the gap.", "Counting from the valence-band top, the study from r²SCAN+rVV10's energies, in the same gap, has (0/−1) shallow, about 0.082 eV from the valence-band top by a hydrogen-like model.", "At a charge of −1, its 9 nearest Sb (at first 3.78 to 4.36 Å away) move by under 0.05 Å on average, and its 2 nearest Rb (at first 4.17 Å away) move about 0.3 Å inwards.", "In HSE06 some of the charge is in a band at a charge of 0, so that state is left out.", "These further numbers aren't settled. A state at a charge of 0 isn't counted, since some of the charge is in a band. If it is counted, then by HSE06's own states, at 0 and −1, (0/−1) lies 0.09 eV above the valence-band top. The energy of so spread a hole depends on the cell. At its one k-point, the perfect crystal's highest filled level lies 0.16 eV below the valence-band top, and the hole gains up to 0.07 eV by exchange with itself."], "on_the_method": {"known_error": "This sort of defect wasn't checked systematically, but donors' levels deeper than 0.1 eV were 0.3 eV from measured ones on average, and anion vacancies' 0.5 eV."}}, "run_times": {"this_property": ["Our DFT code, r²SCAN single point, 2 runs (6 atoms): 6 s (36 k-points) and 29 s (200 k-points) on 4 vCPUs.", "Our DFT code, r²SCAN single point with band energies (6 atoms, 120 k-points, bands at 168 k-points): 10 s on 16 vCPUs (AMD EPYC).", "Our DFT code, r²SCAN single point with band energies (6 atoms, 120 k-points, bands at 35 k-points): 13 s on 4 vCPUs (AMD EPYC).", "Our DFT code, HSE06 single point with band energies (6 atoms, 80 k-points, bands at 4 k-points): 2.6 min on 16 vCPUs (AMD EPYC).", "Our DFT code, r²SCAN single point with band energies (6 atoms, 96 k-points, bands at 4 k-points): 10 s on 4 vCPUs (AMD EPYC).", "Our DFT code, r²SCAN DFPT Γ-point phonons, permittivity and Born charges with their ground state (6 atoms, 120 k-points, 605-point k-mesh for the density and further k-points of its own for the field's response): 52 s on 16 vCPUs (AMD EPYC).", "pydefect, finite-size charge corrections, 8 runs: 2 to 3 s each on 4 vCPUs (AMD EPYC), summing to 21 s.", "Its runs, timed or not, include those on the perfect crystal, and the semilocal search for the defect's structures."]}}